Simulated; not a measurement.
{"formula": "AgPdInF6", "space_group": "P4_2nm", "property": "magnetic ground state among collinear orders", "method": {"name": "r²SCAN", "program": "dft", "known_error": "On insulators without a U in our tests, it told rightly whether a magnet has a net moment or is an antiferromagnet in 124 of 135, missed measured ordered moments by 0.4 μB on average, and gave an order to 9 of 22 that really have none. Its competing phases and elements may have used any of our builds. Put on one zero, their energies agreed within 0.13 meV per atom in nine of ten, but about one magnetic run in fifty ended in another state."}, "notes": ["The moments are spins alone, and a site's is that within a sphere whose radius is about 0.4 of its atom's shortest bond.", "A label such as F1 counts that element's sites, in the structure's order."], "caution": "Some of these results are doubtful; see the notes after them.", "structure": {"cell": {"a": 5.144, "c": 10.277}, "sites": [["Ag", "2a", 0, 0, 0], ["Pd", "2a", 0, 0, 0.331], ["In", "2a", 0, 0, 0.6668], ["F", "4c", 0.1777, 0.1777, 0.5052], ["F", "4c", 0.2021, 0.2021, 0.8112], ["F", "4c", 0.2142, 0.2142, 0.1801]], "relaxed_in": "r²SCAN", "starting_structure": "a calculated one from the Alexandria database"}, "values": {"magnetic_order": "antiferromagnetic", "kind_of_order_is_decided_in_this_method": true, "net_moment_μB_per_formula_unit": 0.0, "site_moments_μB": {"Pd": [1.43, -1.43], "F1": [0.07, -0.07], "F2": [0.06, -0.06], "F3": [0.06, -0.06]}, "list_of_orders": [{"order": "the ground state's order (spins opposed in half of the Pd–Pd pairs at 5.14 Å and half at 6.30 Å)", "energy_meV_per_magnetic_atom": -2.5}, {"order": "spins opposed in all of the Pd–Pd pairs at 5.14 Å and half at 6.30 Å", "energy_meV_per_magnetic_atom": -1.2}, {"order": "parallel spins", "energy_meV_per_magnetic_atom": 0}, {"order": "spins opposed in none of the Pd–Pd pairs at 5.14 Å and half at 6.30 Å", "energy_meV_per_magnetic_atom": 0.6}]}, "ground_state": {"method": "r²SCAN", "program": "dft", "energy_above_hull_meV_per_atom": 41}, "notes_on_the_results": {"notes": ["By their coarse meshes of k-points, the list's energies can be several meV off.", "Spins are opposed in half of the Pd–Pd pairs at 5.14 Å and in half at 6.30 Å. The spins form (100) layers 2.6 Å apart, two up and two down.", "This is the lowest state found from eight collinear starts. The list's distances and energies, per Pd, are from rougher runs with fewer k-points, on the structure relaxed from parallel spins. With the full k-points, and relaxed only where that promised a gain, this state lies 2.5 meV per Pd below parallel spins. Relaxing this order promised next to no gain, so its structure is the one to which the parallel start relaxed. The list leaves out further states, from +1.3 up.", "Without a U, the gap in r²SCAN of a compound with moments on an open d shell can be several times too narrow."]}}